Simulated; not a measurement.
{"formula": "C16H14N6O", "space_group": "P-1", "property": "relaxed structure and formation energy", "method": {"name": "r²SCAN+rVV10", "program": "dft", "known_error": "On molecular and organic crystals with hydrogen in our tests, none with a Hubbard U, it put 14 formation energies 0.1 eV per atom below their measured enthalpies, and made volumes 5% too small, on average. Its competing phases and elements may have used any of our builds. Put on one zero, their energies agreed within 0.13 meV per atom in nine of ten, but about one magnetic run in fifty ended in another state."}, "notes": ["The hull is built from a list of measured and predicted phases of these elements, in the same method. Most of those were relaxed by a learned potential and then loosely by DFT, which in a few left the potential's cell as it was.", "The formation energy leaves out zero-point energy, which matters with so much hydrogen.", "The cohesive energy is relative to free atoms, and not to free molecules.", "An organic compound can lie far above the hull and still keep, since its bonds change only over high barriers.", "The groups are judged by their atoms' distances, and leave out bonds to metals.", "A label such as C1 counts that element's sites, in the structure's order.", "The formation energy is relative to graphite, H₂ molecules, O₂ molecules and N₂ molecules.", "Our list of phases has no other structure of this formula, so none was compared.", "In a crystal of molecules, the gap in r²SCAN+rVV10 was typically 35 to 45% narrower than by G₀W₀ in our tests."], "values": {"formation_energy_eV_per_atom": 0.025, "energy_above_hull_meV_per_atom": 283, "cohesive_energy_eV_per_atom": 5.05, "band_gap_eV": 3.96, "gap_is_direct": false, "least_direct_gap_eV": 3.99, "density_g_per_cm3": 1.43, "volume_Å3_per_atom": 9.63, "magnetic_order": "none", "covalent_groups_of_non_metals_per_formula_unit": {"C16H14N6O": 1}, "dimensions_of_bonding": 0, "is_polar": false, "nearest_neighbours_Å": {"H–O": 0.99, "C–H": 1.08, "C–N": 1.33, "C–O": 1.34, "N–N": 1.35, "C–C": 1.37}, "neighbours": {"C1, C2, C6, C8, C10, C13 and C15": "1 H at 1.08 to 1.09 Å and 2 C at 1.37 to 1.41 Å (C–C–C 105 to 121°)", "C3, C9, C11, C12, C14 and C16": "1 H at 1.08 Å, 1 N at 1.33 to 1.36 Å and 1 C at 1.37 to 1.41 Å (N–C–C 106 to 112°)", "C4": "1 O at 1.34 Å and 2 C at 1.40 Å", "C5": "3 C (1 at 1.39, 1 at 1.40 and 1 at 1.52 Å)", "C7": "3 N (2 at 1.46 and 1 at 1.47 Å) and 1 C at 1.52 Å", "H1, H3, H4, H5, H6, H7, H8, H9, H10, H11, H12, H13 and H14": "1 C at 1.08 to 1.09 Å", "H2": "1 O at 0.99 Å, facing 1 N at 1.77 Å (O–H···N 174°)", "O": "1 H at 0.99 Å and 1 C at 1.34 Å", "N1, N3 and N4": "1 N at 1.35 to 1.36 Å and 2 C at 1.36 to 1.47 Å", "N2, N5 and N6": "1 C at 1.33 Å and 1 N at 1.35 to 1.36 Å (C–N–N 105°)"}, "lowest_mixture_of_other_formulas": [{"formula": "C", "share_of_atoms": 0.392}, {"formula": "NH3", "space_group": "P2_13", "share_of_atoms": 0.324, "formation_energy_eV_per_atom": -0.365, "structure_is_from": "the Materials Project"}, {"formula": "NH4CH2O2N", "space_group": "Ibam", "share_of_atoms": 0.149, "formation_energy_eV_per_atom": -0.731, "structure_is_from": "the Materials Project"}, {"formula": "C3H6N6", "space_group": "P2_1/c", "share_of_atoms": 0.135, "formation_energy_eV_per_atom": -0.23}], "energy_above_that_mixture_meV_per_atom": 283}, "structure": {"cell": {"a": 8.434, "b": 8.546, "c": 10.611, "alpha": 97.58, "beta": 91.41, "gamma": 109.47}, "sites": [["C", "2i", 0.0095, 0.4427, 0.2256], ["C", "2i", 0.0362, 0.6974, 0.7136], ["C", "2i", 0.0364, 0.1764, 0.9196], ["C", "2i", 0.0422, 0.3087, 0.4056], ["C", "2i", 0.1376, 0.5898, 0.2795], ["C", "2i", 0.174, 0.4538, 0.4582], ["C", "2i", 0.176, 0.7413, 0.2104], ["C", "2i", 0.1851, 0.1507, 0.8912], ["C", "2i", 0.2104, 0.1873, 0.7665], ["C", "2i", 0.2208, 0.5929, 0.395], ["C", "2i", 0.2663, 0.0412, 0.3254], ["C", "2i", 0.298, 0.579, 0.0452], ["C", "2i", 0.3862, 0.6211, 0.9405], ["C", "2i", 0.3903, 0.7852, 0.9316], ["C", "2i", 0.4189, 0.1527, 0.3795], ["C", "2i", 0.4687, 0.9375, 0.635], ["H", "2i", 0.0341, 0.8376, -0.003], ["H", "2i", 0.0294, 0.1998, 0.5556], ["H", "2i", 0.0581, 0.5609, 0.8637], ["H", "2i", 0.1367, 0.8109, 0.7551], ["H", "2i", 0.1439, 0.0537, 0.3166], ["H", "2i", 0.2345, 0.4594, 0.5509], ["H", "2i", 0.264, 0.111, 0.9523], ["H", "2i", 0.2653, 0.4675, 0.0896], ["H", "2i", 0.3134, 0.183, 0.7092], ["H", "2i", 0.3216, 0.7052, 0.4366], ["H", "2i", 0.3364, 0.8983, 0.6041], ["H", "2i", 0.439, 0.5432, 0.8794], ["H", "2i", 0.4431, 0.2804, 0.4234], ["H", "2i", 0.4498, 0.866, 0.8637], ["O", "2i", 0.0152, 0.8271, 0.5353], ["N", "2i", 0.0181, 0.7723, 0.184], ["N", "2i", 0.0871, 0.233, 0.7209], ["N", "2i", 0.2508, 0.7124, 0.0907], ["N", "2i", 0.2932, 0.8956, 0.2838], ["N", "2i", 0.3097, 0.8412, 0.023], ["N", "2i", 0.4551, 0.907, 0.3056]], "relaxed_in": "r²SCAN+rVV10", "before_relaxation": {"source": "a measured one from the Crystallography Open Database", "space_group": "P-1", "cell": {"a": 8.507, "b": 8.683, "c": 10.815, "alpha": 96.97, "beta": 91.51, "gamma": 109.4}, "sites": [["C", "2i", 0.0127, 0.4477, 0.2287], ["C", "2i", 0.0305, 0.6896, 0.7116], ["C", "2i", 0.0367, 0.1771, 0.9163], ["C", "2i", 0.0472, 0.3154, 0.4038], ["C", "2i", 0.1387, 0.5931, 0.2806], ["C", "2i", 0.1749, 0.4576, 0.4551], ["C", "2i", 0.176, 0.7425, 0.2117], ["C", "2i", 0.1831, 0.1538, 0.8889], ["C", "2i", 0.2086, 0.1894, 0.7675], ["C", "2i", 0.2198, 0.5949, 0.3938], ["C", "2i", 0.2659, 0.0364, 0.3244], ["C", "2i", 0.2974, 0.5846, 0.0493], ["C", "2i", 0.3831, 0.6271, 0.947], ["C", "2i", 0.3876, 0.7867, 0.9376], ["C", "2i", 0.4165, 0.1448, 0.3761], ["C", "2i", 0.4724, 0.9422, 0.6386], ["H", "2i", 0.0154, 0.8383, 0.0094], ["H", "2i", 0.021, 0.203, 0.5362], ["H", "2i", 0.0427, 0.556, 0.8475], ["H", "2i", 0.1121, 0.7863, 0.7487], ["H", "2i", 0.1653, 0.0566, 0.3189], ["H", "2i", 0.2305, 0.4606, 0.5311], ["H", "2i", 0.2517, 0.121, 0.9405], ["H", "2i", 0.2754, 0.4859, 0.082], ["H", "2i", 0.2999, 0.1832, 0.7244], ["H", "2i", 0.3056, 0.6897, 0.4289], ["H", "2i", 0.3599, 0.8985, 0.6111], ["H", "2i", 0.429, 0.5629, 0.8945], ["H", "2i", 0.4398, 0.2532, 0.413], ["H", "2i", 0.4401, 0.8472, 0.8759], ["O", "2i", 0.008, 0.8216, 0.5385], ["N", "2i", 0.019, 0.7731, 0.1854], ["N", "2i", 0.0861, 0.2334, 0.7209], ["N", "2i", 0.2503, 0.7146, 0.0943], ["N", "2i", 0.2921, 0.8946, 0.283], ["N", "2i", 0.3084, 0.8426, 0.0267], ["N", "2i", 0.4543, 0.9059, 0.3038]]}}, "measured": ["Measured at 153 K: a = 8.507 Å, b = 8.683 Å, c = 10.815 Å, α = 96.97°, β = 91.51° and γ = 109.40° (Chen et al., Acta Crystallographica E, 2011; COD 2232417). The relaxed volume is 4.5% smaller. In the measured cell, the relaxed fractional coordinates put every atom but H within 0.10 Å of its measured place, and every H within 0.26 Å. A measured place of H is often rough, above all where it was found with X-rays, which hardly see H and put it too near the atom that it is bonded to."], "notes_on_the_results": {"notes": ["DFT reaches this structure both by itself and after a learned potential has taken the relaxation's first steps. No distortion of lower symmetry was looked for, except any that an order of spins or orbitals brings, so the crystal may be unstable against one.", "The strongest bonds, judged by their lengths, form separate C₁₆H₁₄ON₆ groups, and the shortest contact between those is H–N at 1.77 Å. Between atoms other than H it is O–N at 2.76 Å.", "No moments survive from a start with parallel spins.", "The band gap is indirect, from Γ to a point near k = (0.24, −0.32, 0.01). At their nearest, the two edges' k-points lie 0.26 Å⁻¹ apart. The least direct gap lies at Γ. Here k is in the reciprocal axes of the conventional cell."]}, "run_times": {"relaxation_and_ground_state": ["The learned potential PET-MAD, first guess at the structure, which DFT may not use (74 atoms): 52 s on 4 vCPUs (AMD EPYC).", "r²SCAN+rVV10 single point, 2 runs (74 atoms, 18 k-points, spin-polarised): 16 to 20 s each on 16 vCPUs (AMD EPYC).", "r²SCAN+rVV10 relaxation, 3 runs (74 atoms): from 30 s (8 k-points, 14 steps) to 74 s (18 k-points, 12 steps) on 16 vCPUs, summing to 2.2 min.", "r²SCAN+rVV10 single point with band energies, 3 runs (74 atoms, 18 k-points): from 13 s (bands at 15 k-points) to 33 s (bands at 65 k-points) on 16 vCPUs (AMD EPYC), summing to 65 s.", "Together these used 66 vCPU-minutes."]}}